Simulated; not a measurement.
{"formula": "Ba2ScIrO6", "space_group": "Fm-3m", "property": "Mössbauer parameters", "of": {"nucleus": "193Ir"}, "method": {"name": "r²SCAN", "program": "dft", "known_error": "In our tests its isomer shifts missed 7 measured ones by 0.12 mm/s on average, of a range of 2.5, but none was in an alloy."}, "notes": ["The parameters are for atoms at rest. They are calculated with harder PAW data than usual. Velocities are for the γ ray of 73 keV.", "The hyperfine field rests on the calculated magnetic order, leaves out its orbital and dipolar parts, which can be as large, and isn't given as a value. It has hardly been tested at this nucleus, and may be several times off.", "The isomer shift is against Ir metal, from the density at the nucleus by a straight line that is fitted to the measured shifts of 7 sites. So few sites make the known error itself unsure, and five of them are complex ions, which we calculated in salts of our own choice.", "The values leave out spin–orbit coupling.", "The remaining notes are on the crystal's structure and ground state.", "Without a U, r²SCAN can turn an insulating oxide or halide with moments into a metal.", "The magnetic orders were compared without spin–orbit coupling, which is strong on Ir, and can change which is lowest.", "r²SCAN can give a metal moments that are too large, or that the real one lacks, and can choose the wrong order."], "caution": "The crystal's structure or ground state is in some doubt; see the notes after the results.", "structure": {"cell": {"a": 8.145}, "sites": [["Ba", "8c", 0.25, 0.25, 0.25], ["Sc", "4a", 0, 0, 0], ["Ir", "4b", 0.5, 0.5, 0.5], ["O", "24e", 0.2577, 0, 0]], "relaxed_in": "r²SCAN", "starting_structure": "a calculated one from the Materials Project"}, "values": {"sites": {"Ir": {"isomer_shift_mm_per_s": -0.17, "quadrupole_splitting_mm_per_s": 0, "contact_hyperfine_field_T": null}}}, "ground_state": {"method": "r²SCAN", "program": "dft", "energy_above_hull_meV_per_atom": 0, "magnetic_order": "ferromagnetic"}, "notes_on_the_results": {"notes": ["At Ir the calculation gives a contact hyperfine field of −62.9 T, counted as positive along the crystal's net spin moment.", "By Löwdin's projections, Ir's d orbitals hold 6.77 electrons. These counts move charge from anions to cations, so they compare only between sites with like neighbours, and to about 0.03 electron.", "The remaining notes are on the crystal's structure and ground state.", "The Ir ions lie on a symmetry axis and, by a rough count from the net moment, may have their d level partly filled. Uniform strains that split it led to no clearly lower state, but no run started from a Jahn–Teller distortion that alternates from ion to ion. So r²SCAN could have missed a gap that needs such a distortion, or an order of the orbitals or charges.", "By the formula's charges, its Ir has four 5d electrons, and in an octahedron spin–orbit coupling usually leaves such an ion with no moment (J = 0). So the real crystal may well have no moments on Ir, and no order of them. In our tests K₂OsBr₆ and Ba₂YIrO₆ kept their moments even with the coupling, though both are really non-magnetic (Warzanowski et al., doi:10.1103/PhysRevB.108.125120, 2023; and Hammerath et al., arXiv:1707.06027, 2017)."]}, "run_times": {"this_property": ["r²SCAN single point with electric field gradients (10 atoms, 14×14×14 k-mesh, spin-polarised, 800 eV cutoff): 37 s on 16 vCPUs (AMD EPYC).", "r²SCAN single point with electric field gradients (10 atoms, 11×11×11 k-mesh, spin-polarised, 800 eV cutoff): 79 s on 4 vCPUs (AMD EPYC).", "r²SCAN single point (10 atoms, 1,024 k-points, spin-polarised): 33 s on 4 vCPUs (AMD EPYC).", "Together these used 17 vCPU-minutes."]}}